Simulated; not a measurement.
{"formula": "AgTi4Te8", "space_group": "F-43m", "property": "altermagnetism and spin splitting", "method": {"name": "r²SCAN+rVV10", "program": "dft", "known_error": "Its classing of a given order agreed with a second analysis for all 137 antiferromagnets in our tests, so it is as sure as the calculated order and structure."}, "notes": ["In the calculated order, spins are parallel out to 3.74 Å, and opposed in 2/3 of the Ti–Ti pairs at 4.28 Å. The real crystal's pattern can be another.", "The values leave out spin–orbit coupling."], "caution": "The crystal's structure or ground state is in some doubt; see the notes after the results.", "structure": {"cell": {"a": 11.342}, "sites": [["Ag", "4a", 0, 0, 0], ["Ti", "16e", 0.3836, 0.3836, 0.3836], ["Te", "16e", 0.1359, 0.1359, 0.1359], ["Te", "16e", 0.6261, 0.6261, 0.6261]], "relaxed_in": "r²SCAN+rVV10", "starting_structure": "a calculated one from the Alexandria database"}, "values": {"is_altermagnet": false, "largest_spin_moment_within_a_sphere_μB": 0.32}, "ground_state": {"method": "r²SCAN+rVV10", "program": "dft", "energy_above_hull_meV_per_atom": 61, "magnetic_order": "antiferromagnetic"}, "notes_on_the_results": {"notes": ["It isn't an altermagnet, since a translation takes one spin's atoms to the other's, which makes the two spins' bands the same at every k-point. None of the orders that were searched is one.", "The remaining notes are on the crystal's structure and ground state.", "DFT often gives a metal weak moments that the real one lacks, so this one's may not be real.", "In its magnetic order, a distortion shifts atoms by up to 0.07 Å, which is averaged out in the structure that is given.", "Spin–orbit coupling takes the ground state's density of states at the Fermi level from 0.25 to 0.30 per eV per atom."]}}